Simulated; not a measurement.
{"formula": "Dy5Bi3", "space_group": "Pnma", "property": "orbital make-up of the electronic states", "method": {"name": "r²SCAN+rVV10, with Löwdin's projections of the states", "program": "our DFT code", "known_error": "In our tests on 61 crystals, our DFT code and VASP agreed within 0.05 eV on a centre and 1 point on a share nine times in ten, but another choice of orbitals often changes a share by 10 to 60% of itself, and typically moves a centre by 0.1 eV, or by 0.3 for an early metal's d and 0.7 for a metal's p."}, "notes": ["Our DFT code projects the states on free atoms' orbitals, made orthogonal by Löwdin's method, and our own script averages over energy, so counts and shares are approximate.", "A shell's centre is the mean energy of the middle 80% of its filled states, over all its element's atoms, and its marks are the means around their 10% and 90% points. Its count includes its share of the bonds, so a formally empty shell has one too.", "Energies are from the Fermi level, and states are counted down to −17 eV. A shell may have gaps between its marks, so its centre is a mean and needn't be a level. Weight in a distant band can pull a mark far out, and the centre too.", "Densities of states are of both spins, and are converged to about 5%, except beside narrow peaks and in dips. Those at the Fermi level are averaged over about 0.1 eV, so beside a steep edge they take in its tail.", "The rest of the states lies in shells that aren't named, such as most elements' outer s, or in no orbital, as between the atoms. Most metals' empty p shells aren't projected on, so their neighbours' counts and shares take in part of that weight.", "The d shell of Dy is wide enough to take in part of the neighbours' states, so its weight in the filled states and at the Fermi level can be too high.", "These states are calculated without spin–orbit coupling, which would split Bi 6p.", "The remaining notes are on the crystal's structure and ground state.", "Dy is calculated as trivalent, with its 4f electrons held in the core, so their moment and levels are left out. Its PAW file is pslibrary's, regenerated with an added f projector that was set by agreement with VASP.", "The ground state's values with spin–orbit coupling are our DFT code's without it, plus the changes that VASP finds in r²SCAN, since our DFT code can't add it with our PAW files that hold 4f electrons in the core."], "values": {"filled_shells": {"Dy 5d": {"electrons_per_atom": 2.2, "centre_eV": -1.87, "lower_mark_eV": null, "upper_mark_eV": -0.2}, "Bi 6s": {"electrons_per_atom": 1.6, "centre_eV": -11.46, "lower_mark_eV": -11.8, "upper_mark_eV": -10.5}, "Bi 6p": {"electrons_per_atom": 3.7, "centre_eV": -3.07, "lower_mark_eV": -4.5, "upper_mark_eV": -1.9}}, "states_at_the_fermi_level_per_eV_per_atom": 0.68, "mean_states_per_eV_per_atom_in_ranges_from_the_fermi_level": {"−1.5 to 0 eV": 0.5, "−0.3 to 0 eV": 0.73, "0 to 0.3 eV": 0.71, "0 to 1.5 eV": 0.7}, "shares_at_the_fermi_level_percent": {"Dy 5d": 87, "Bi 6p": 5, "the rest": 7}, "states_at_the_fermi_level_per_eV_per_atom_of_its_element": {"Dy 5d": 0.94, "Bi 6s": 0.007, "Bi 6p": 0.097}}, "structure": {"cell": {"a": 8.17, "b": 9.408, "c": 11.946}, "sites": [["Dy", "4c", 0.0249, 0.25, 0.0118], ["Dy", "4c", 0.1854, 0.25, 0.2808], ["Dy", "4c", 0.3542, 0.25, 0.7856], ["Dy", "8d", 0.1944, 0.063, 0.5591], ["Bi", "4c", 0.4091, 0.25, 0.0422], ["Bi", "8d", 0.0661, 0.0044, 0.8259]], "relaxed_in": "r²SCAN+rVV10", "starting_structure": "a calculated one from the Materials Project"}, "ground_state": {"method": "r²SCAN+rVV10", "program": "our DFT code", "energy_above_hull_meV_per_atom": 0, "magnetic_order_without_4f_moments": "none"}, "notes_on_the_results": {"notes": ["Part of Dy 5d lies far down, among the s bands, which pull its lower mark down to −6.5 eV, so that isn't given as a value.", "Within 1.5 eV of the Fermi level the density of states, per eV and atom and averaged over about 0.1 eV, is highest (0.96) at −0.65 eV. Within 1.5 eV of the Fermi level it is lowest (0.002) at −1.30 eV."]}, "run_times": {"this_property": ["Our DFT code, r²SCAN+rVV10 single point with density of states (32 atoms, 60 k-points, 336-point k-mesh for the density of states): 9.1 min on 16 vCPUs (Intel Xeon)."]}}